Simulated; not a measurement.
{"formula": "Ta3Nb6Pt", "space_group": "P2_1/m", "property": "electric field gradients and quadrupole couplings", "method": {"name": "r²SCAN", "program": "dft", "known_error": "These runs use's own PAW data, which differ from the ground state's."}, "notes": ["The gradients are for atoms at rest. Vzz is the tensor's principal value of largest size. A coupling is the size of eQVzz/h, for the isotope's tabulated quadrupole moment Q (Stone, IAEA, INDC(NDS)-0833, 2021). A site's number counts its element's sites in the structure's order.", "Spin–orbit coupling is left out, which can move the gradients at and beside Ta and Pt. In our tests it moved some heavy elements' by next to nothing, and Bi's in Bi₂Se₃ by over half.", "We haven't compared a gradient at Pt with measurement, so the known error doesn't cover it."], "caution": "Some of these results are doubtful; see the notes after them.", "structure": {"cell": {"a": 8.017, "b": 4.695, "c": 9.818, "beta": 106.8}, "sites": [["Ta", "2e", 0.0544, 0.25, 0.4031], ["Ta", "2e", 0.2486, 0.25, 0.0039], ["Ta", "2e", 0.8434, 0.25, 0.7978], ["Nb", "2e", 0.1402, 0.25, 0.6971], ["Nb", "2e", 0.3588, 0.25, 0.3099], ["Nb", "2e", 0.5506, 0.25, 0.9047], ["Nb", "2e", 0.6524, 0.25, 0.1977], ["Nb", "2e", 0.7404, 0.25, 0.4976], ["Nb", "2e", 0.9552, 0.25, 0.1052], ["Pt", "2e", 0.4413, 0.25, 0.6162]], "relaxed_in": "r²SCAN", "starting_structure": "a calculated one from the Alexandria database"}, "values": {"sites": {"Ta1": {"Vzz_1e21_V_per_m2": 13.7, "asymmetry": 0.14, "isotope": "181Ta", "quadrupole_coupling_size_MHz": 1051, "highest_NQR_line_MHz": 225}, "Ta2": {"Vzz_1e21_V_per_m2": -2.62, "asymmetry": 1.0, "isotope": "181Ta", "quadrupole_coupling_size_MHz": 201, "highest_NQR_line_MHz": 38.4}, "Ta3": {"Vzz_1e21_V_per_m2": 12.8, "asymmetry": 0.36, "isotope": "181Ta", "quadrupole_coupling_size_MHz": 979, "highest_NQR_line_MHz": 207}, "Nb1": {"Vzz_1e21_V_per_m2": -2.85, "asymmetry": 0.43, "isotope": "93Nb", "quadrupole_coupling_size_MHz": 22.0, "highest_NQR_line_MHz": 3.62}, "Nb2": {"Vzz_1e21_V_per_m2": -2.06, "asymmetry": 0.76, "isotope": "93Nb", "quadrupole_coupling_size_MHz": 16.0, "highest_NQR_line_MHz": 2.53}, "Nb3": {"Vzz_1e21_V_per_m2": -0.65, "asymmetry": 0.74, "isotope": "93Nb", "quadrupole_coupling_size_MHz": 5.06, "highest_NQR_line_MHz": 0.804}, "Nb4": {"Vzz_1e21_V_per_m2": -7.35, "asymmetry": 0.41, "isotope": "93Nb", "quadrupole_coupling_size_MHz": 56.9, "highest_NQR_line_MHz": 9.35}, "Nb5": {"Vzz_1e21_V_per_m2": -2.7, "asymmetry": 0.78, "isotope": "93Nb", "quadrupole_coupling_size_MHz": 20.9, "highest_NQR_line_MHz": 3.3}, "Nb6": {"Vzz_1e21_V_per_m2": 2.18, "asymmetry": 0.6, "isotope": "93Nb", "quadrupole_coupling_size_MHz": 16.8, "highest_NQR_line_MHz": 2.72}, "Pt": {"Vzz_1e21_V_per_m2": 8.17, "asymmetry": 0.45, "Vzz_axis": "at 31° to its shortest bond (to Nb)"}}}, "ground_state": {"method": "r²SCAN", "program": "dft", "energy_above_hull_meV_per_atom": 33, "magnetic_order": "none"}, "notes_on_the_results": {"notes": ["By Löwdin's projections in the DFT code, Pt's d orbitals hold 8.78 electrons, and dxy + dx²−y² − (dxz + dyz)/2 − dz² is −0.03, with z along the axis of Vzz. These counts move charge from anions to cations, so they compare only between sites with like neighbours, and to about 0.03 electron. A positive imbalance makes Vzz more positive, but uneven p orbitals, which aren't counted, often outweigh it.", "The gradient at Pt is what is left of large parts that cancel.", "At Ta1, Ta2, Ta3, Nb1, Nb2, Nb3, Nb4, Nb5 and Nb6, a coarser mesh of k-points may change the gradient by up to a quarter, or by 0.04 × 10²¹ V/m² where it is small.", "Where the asymmetry is near 1, Vzz's sign and axis say little."]}, "run_times": {"this_property": ["r²SCAN single point with electric field gradients (20 atoms, 540 k-points): 1.9 min on 16 vCPUs (Intel Xeon).", "r²SCAN single point with electric field gradients on a coarser k-mesh as a check (20 atoms, 270 k-points): 5.9 min on 4 vCPUs (Intel Xeon).", "r²SCAN single point (20 atoms, 270 k-points): 62 s on 16 vCPUs (Intel Xeon).", "Together these used 71 vCPU-minutes."]}}